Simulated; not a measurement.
{"material": "amorphous Ca₂Sm₂O₅ on GaN", "family": "amorphous insulators on GaN and silicon carbide", "design": {"channel": "GaN", "host": "Ca", "guest": "Sm", "share": 0.5, "nitrogen": 0}, "what": "one cell of amorphous Ca₂Sm₂O₅", "formula": "Ca22Sm22O55", "method": "Quenched from the melt with the learned potential PET-MAD, which also gave the vibrations, and relaxed with its cell in r²SCAN (our DFT code). The gap with vibrations is from one snapshot, so its difference from the gap at rest is noisy. A gap is at Γ. It passes over one filled level for every 20 anions, and up to as many empty ones that are spread over fewer than ten atoms. The optical permittivity is from r²SCAN in VASP.", "check_against_measurements": {"summary": "Barriers for holes were compared with 18 photoemission values from three groups, mostly of simple oxides on GaN. A change of insulator within one group's values was 0.63 eV off, against 1.03 eV for predicting no change, but among the metal oxides alone it was hardly better than predicting no change. Barriers for electrons failed the same check (1.6 eV off, no better than no change), and oxynitrides, the interface's own dipole and the other properties are unchecked.", "properties": {"barrier for holes": {"bar": "missed, with an error in a change of 0.63 eV, where 0.5 was allowed and predicting no change gives 1.03", "least_change_taken_as_resolved": "0.65 eV"}}, "failed": {"barrier for electrons": "an error in a change of 1.63 eV, against a bar of 0.50 and 1.60 for predicting no change"}}, "known_limit": "Against 12 measured cases on GaN and SiC, ten of this method's conduction edges were within about 0.8 eV, as often high as low. MgO's was about 3 eV too low, and that of an oxide of Al and Ti 1.5 eV too high. So a change in the barrier for electrons between insulators was no better than predicting none. Where our DFT code holds a lanthanide's 4f shell in the core, it uses pslibrary's PAW files with an added f projector. That projector was set by agreement with VASP, so a repeat in VASP isn't wholly independent.", "caveats": ["The learned potential treated Sm as Y. DFT has Sm with its 4f shell in the core, so the edges leave out any 4f levels.", "By our own rule, a cell is partly crystallised if its cations' strongest Bragg peak is over half a perfect crystal's. Glassy ones have 0.15 to 0.4 of it, and some lie between.", "The hybrid's gaps of these glasses can miss those of real films by about 2 eV either way. Silica's is 9.9 eV against a measured 8.9 (Afanas'ev and Stesmans, 2000), and MgO's barriers on GaN are 2.3 eV for holes and 0.1 for electrons, against a measured 1.2 and 2.8 (Supardan and colleagues, 2019)."], "quench_ps": 13.8, "partly_crystallised": false, "density_g_cm3": 4.955, "optical_permittivity_zz": 3.527, "gap_ev": {"r2scan": 3.249, "hse06": 4.203, "dielectric_dependent_pbe0": 5.219, "dielectric_dependent_pbe0_with_vibrations": 4.946}, "cations": {"Ca": {"anions_around": 5.091, "median_bond_angstrom": 2.327}, "Sm": {"anions_around": 5.545, "median_bond_angstrom": 2.329}}, "largest_force_left_ev_angstrom": 0.176, "structure_from_learned_potential": {"lattice_angstrom": [[11.812, 0.0, 0.0], [0.0, 11.812, 0.0], [0.0, 0.0, 11.812]], "sites_fractional": [["Sm", 0.5691, 0.3143, 0.6915], ["Sm", 0.4933, 0.8674, 0.3419], ["O", 0.5104, 0.9334, 0.942], ["Ca", 0.0661, 0.1489, 0.5537], ["Ca", 0.2697, 0.2078, 0.1201], ["O", 0.28, 0.074, 0.9859], ["Sm", 0.0407, 0.4073, 0.4358], ["Ca", 0.452, 0.1433, 0.9201], ["O", 0.1662, 0.1135, 0.2496], ["O", 0.3255, 0.9244, 0.693], ["Sm", 0.2758, 0.8489, 0.5321], ["O", 0.8567, 0.437, 0.416], ["Sm", 0.8032, 0.4897, 0.2549], ["Ca", 0.1827, 0.2364, 0.8809], ["O", 0.6332, 0.3929, 0.2515], ["O", 0.7996, 0.8382, 0.1422], ["O", 0.3803, 0.5157, 0.1954], ["Sm", 0.1209, 0.6783, 0.3271], ["O", 0.8777, 0.0931, 0.5698], ["O", 0.6717, 0.8901, 0.3901], ["Ca", 0.8027, 0.5328, 0.5774], ["Ca", 0.6611, 0.9416, 0.8368], ["Sm", 0.0122, 0.2329, 0.2125], ["O", 0.0036, 0.4791, 0.6024], ["O", 0.643, 0.3905, 0.8404], ["O", 0.5874, 0.1432, 0.7715], ["O", 0.1643, 0.0055, 0.4899], ["O", 0.3648, 0.3079, 0.9823], ["Ca", 0.2175, 0.9959, 0.8219], ["O", 0.7154, 0.7444, 0.9031], ["Sm", 0.3552, 0.6521, 0.0745], ["O", 0.9851, 0.5703, 0.9765], ["Ca", 0.8117, 0.2621, 0.4894], ["O", 0.8506, 0.8714, 0.7093], ["Ca", 0.9963, 0.4799, 0.795], ["Ca", 0.7076, 0.2267, 0.907], ["Sm", 0.2967, 0.3064, 0.6426], ["Sm", 0.4569, 0.0486, 0.645], ["O", 0.1166, 0.4021, 0.256], ["Ca", 0.3681, 0.922, 0.0558], ["O", 0.9803, 0.2315, 0.3993], ["O", 0.1846, 0.3912, 0.767], ["Sm", 0.6458, 0.7859, 0.5645], ["Ca", 0.4506, 0.577, 0.5757], ["Ca", 0.3078, 0.1381, 0.4047], ["Ca", 0.6328, 0.7672, 0.072], ["O", 0.3142, 0.6891, 0.6457], ["O", 0.9892, 0.8295, 0.9563], ["O", 0.29, 0.7979, 0.9407], ["O", 0.0593, 0.6698, 0.765], ["O", 0.6898, 0.1809, 0.3644], ["O", 0.8073, 0.0642, 0.8984], ["O", 0.873, 0.1041, 0.1933], ["O", 0.071, 0.1051, 0.7582], ["O", 0.9401, 0.6335, 0.2757], ["O", 0.4482, 0.4611, 0.4265], ["Sm", 0.1511, 0.6054, 0.6166], ["Ca", 0.4239, 0.7922, 0.7941], ["O", 0.3293, 0.16, 0.7529], ["O", 0.866, 0.3473, 0.1579], ["Sm", 0.1038, 0.4736, 0.0806], ["O", 0.4858, 0.6083, 0.9466], ["O", 0.606, 0.6361, 0.6665], ["O", 0.1103, 0.7499, 0.5125], ["Sm", 0.9015, 0.0433, 0.7436], ["Sm", 0.133, 0.7063, 0.9306], ["Sm", 0.1134, 0.9585, 0.3253], ["O", 0.6916, 0.6409, 0.2276], ["Sm", 0.2956, 0.4188, 0.3337], ["Sm", 0.7263, 0.2278, 0.1901], ["O", 0.5656, 0.8992, 0.6814], ["O", 0.4101, 0.978, 0.4635], ["O", 0.1861, 0.5413, 0.4337], ["O", 0.1035, 0.2881, 0.0476], ["O", 0.8249, 0.566, 0.768], ["O", 0.6669, 0.366, 0.5511], ["O", 0.6019, 0.2118, 0.0566], ["Ca", 0.3557, 0.4598, 0.8684], ["Ca", 0.813, 0.0339, 0.3764], ["O", 0.2321, 0.551, 0.9726], ["O", 0.8059, 0.7127, 0.5027], ["Sm", 0.8825, 0.7327, 0.8241], ["O", 0.4619, 0.7865, 0.1727], ["Ca", 0.9388, 0.7083, 0.0992], ["O", 0.2027, 0.2901, 0.4839], ["Ca", 0.4917, 0.3652, 0.1124], ["Ca", 0.9482, 0.8326, 0.5469], ["Sm", 0.5498, 0.3059, 0.4061], ["Ca", 0.883, 0.9752, 0.0498], ["O", 0.4512, 0.2167, 0.5473], ["O", 0.5024, 0.7241, 0.4474], ["O", 0.393, 0.264, 0.2781], ["O", 0.4244, 0.4264, 0.6932], ["Ca", 0.5277, 0.5838, 0.3025], ["O", 0.1424, 0.6742, 0.1391], ["O", 0.9458, 0.8898, 0.3617], ["Sm", 0.8007, 0.7669, 0.3168], ["Sm", 0.6472, 0.5771, 0.8338], ["O", 0.2419, 0.8285, 0.3321]]}, "structure_after_r2scan": {"lattice_angstrom": [[12.037, 0.051, -0.508], [0.051, 11.949, 0.015], [-0.508, 0.015, 11.834]], "sites_fractional": [["Sm", 0.6254, 0.3022, 0.6908], ["Sm", 0.4804, 0.8564, 0.3497], ["O", 0.541, 0.8852, 0.9231], ["Ca", 0.0808, 0.1753, 0.5876], ["Ca", 0.268, 0.2034, 0.1056], ["O", 0.3194, 0.0875, 0.974], ["Sm", 0.0499, 0.3935, 0.4282], ["Ca", 0.457, 0.1885, 0.9083], ["O", 0.1516, 0.1248, 0.2281], ["O", 0.3373, 0.9103, 0.6841], ["Sm", 0.236, 0.8778, 0.5131], ["O", 0.8663, 0.4284, 0.3839], ["Sm", 0.7955, 0.486, 0.223], ["Ca", 0.1999, 0.2573, 0.8566], ["O", 0.6383, 0.3814, 0.259], ["O", 0.7883, 0.8408, 0.1322], ["O", 0.4144, 0.5153, 0.2096], ["Sm", 0.1037, 0.683, 0.3275], ["O", 0.8672, 0.1365, 0.6167], ["O", 0.6534, 0.8772, 0.399], ["Ca", 0.8153, 0.5178, 0.5438], ["Ca", 0.6613, 0.9731, 0.8236], ["Sm", 0.0117, 0.2447, 0.1728], ["O", 0.9867, 0.4431, 0.6094], ["O", 0.7422, 0.3768, 0.8327], ["O", 0.5931, 0.1465, 0.7928], ["O", 0.1454, 0.0345, 0.5009], ["O", 0.3562, 0.3306, 0.9778], ["Ca", 0.2484, 0.0047, 0.8134], ["O", 0.7473, 0.6713, 0.9466], ["Sm", 0.36, 0.6532, 0.091], ["O", 0.9845, 0.5767, 0.9476], ["Ca", 0.8279, 0.2634, 0.4777], ["O", 0.8319, 0.8728, 0.6975], ["Ca", 0.9123, 0.4505, 0.7965], ["Ca", 0.7404, 0.2317, 0.9475], ["Sm", 0.3412, 0.3244, 0.6225], ["Sm", 0.4561, 0.0462, 0.6317], ["O", 0.1018, 0.4017, 0.2431], ["Ca", 0.4087, 0.9319, 0.0317], ["O", 0.9903, 0.2117, 0.4014], ["O", 0.2171, 0.3997, 0.7334], ["Sm", 0.6557, 0.7738, 0.581], ["Ca", 0.4444, 0.5829, 0.5941], ["Ca", 0.2753, 0.1387, 0.3799], ["Ca", 0.624, 0.7529, 0.0574], ["O", 0.3129, 0.6282, 0.7087], ["O", 0.9774, 0.8275, 0.9564], ["O", 0.2868, 0.8246, 0.9315], ["O", 0.0372, 0.7024, 0.7374], ["O", 0.6906, 0.1613, 0.3847], ["O", 0.8189, 0.0656, 0.9069], ["O", 0.8918, 0.0946, 0.1897], ["O", 0.0908, 0.1052, 0.7712], ["O", 0.9288, 0.645, 0.2523], ["O", 0.4377, 0.4446, 0.4579], ["Sm", 0.145, 0.5773, 0.6368], ["Ca", 0.4213, 0.7685, 0.8045], ["O", 0.3336, 0.1685, 0.7347], ["O", 0.8332, 0.3258, 0.1202], ["Sm", 0.1148, 0.4849, 0.0604], ["O", 0.4915, 0.6077, 0.9561], ["O", 0.5655, 0.6817, 0.7104], ["O", 0.113, 0.7355, 0.5203], ["Sm", 0.9205, 0.0367, 0.7638], ["Sm", 0.1304, 0.728, 0.9052], ["Sm", 0.0248, 0.0174, 0.3398], ["O", 0.6787, 0.6374, 0.2316], ["Sm", 0.2925, 0.4366, 0.3251], ["Sm", 0.728, 0.1973, 0.2062], ["O", 0.6142, 0.9497, 0.6309], ["O", 0.3844, 0.9829, 0.4468], ["O", 0.1829, 0.5342, 0.447], ["O", 0.1043, 0.2964, 0.0178], ["O", 0.7921, 0.5787, 0.7244], ["O", 0.6858, 0.3717, 0.5325], ["O", 0.5977, 0.2105, 0.0609], ["Ca", 0.3547, 0.4894, 0.8542], ["Ca", 0.7483, 0.0131, 0.4995], ["O", 0.2325, 0.5745, 0.9577], ["O", 0.8016, 0.6965, 0.4957], ["Sm", 0.8683, 0.7243, 0.8155], ["O", 0.4579, 0.8042, 0.1675], ["Ca", 0.8965, 0.7003, 0.0718], ["O", 0.2172, 0.2889, 0.4764], ["Ca", 0.4881, 0.3645, 0.1223], ["Ca", 0.9495, 0.7975, 0.5668], ["Sm", 0.5483, 0.292, 0.4033], ["Ca", 0.8892, 0.9653, 0.0547], ["O", 0.4861, 0.2165, 0.5591], ["O", 0.5014, 0.7048, 0.4577], ["O", 0.3825, 0.2689, 0.2686], ["O", 0.4939, 0.4273, 0.7306], ["Ca", 0.5525, 0.5619, 0.3345], ["O", 0.197, 0.6213, 0.1813], ["O", 0.8958, 0.9161, 0.4219], ["Sm", 0.7904, 0.7804, 0.3147], ["Sm", 0.6377, 0.5551, 0.8371], ["O", 0.1446, 0.8648, 0.3267]]}, "run_times": ["r²SCAN and HSE06 on the channel's crystal in our DFT code (4 atoms): 11 s on 16 vCPUs (Intel Xeon).", "melt, quench and vibrations of the glass with PET-MAD, 6 runs (99 atoms): 1,179 to 1,565 s each on 4 vCPUs (AMD EPYC).", "r²SCAN relaxation of the glass in our DFT code, 6 runs (99 atoms): 153 to 1,030 s each on 16 vCPUs (AMD EPYC, Intel Xeon).", "levels of the glass in our DFT code, once with HSE06 and twice with dielectric-dependent PBE0, 6 runs (99 atoms): 249 to 1,017 s each on 16 vCPUs (AMD EPYC, Intel Xeon).", "melt and quench of the insulator on the channel with PET-MAD, 10 runs (285 atoms): 879 to 1,472 s each on 16 vCPUs (AMD EPYC, Intel Xeon).", "r²SCAN relaxation of the stack in our DFT code, 10 runs (375 atoms): 593 to 1,006 s each on 16 vCPUs (AMD EPYC, Intel Xeon)."]}